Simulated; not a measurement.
{"formula": "MgMnV4O12", "space_group": "P1", "property": "band gap", "method": {"name": "HSE06, without phonons or spin–orbit coupling", "program": "dft", "known_error": "In our tests on 44 magnetic insulators of 3d metals, HSE06 missed the measured gap, mostly an edge of absorption, by 0.7 eV on average, and was usually too wide."}, "notes": ["Whether the gap is direct is left open, since the calculated cell is nearly 2 copies of a smaller one, whose bands it folds together.", "HSE06 can hold up moments and open a false gap in a compound that is really a metal, as many with one d electron or a mixed valence are.", "The remaining notes are on the crystal's structure and ground state.", "r²SCAN+U can choose the wrong magnetic order, or give one to a crystal that really has none."], "caution": "The crystal's structure or ground state is in some doubt; see the notes after the results.", "structure": {"cell": {"a": 4.869, "b": 5.22, "c": 7.623, "alpha": 96.74, "beta": 90.81, "gamma": 90.28}, "sites": [["Mg", "1a", -0.0003, -0.0034, 0.0023], ["Mn", "1a", 0.5029, 0.4852, 0.006], ["V", "1a", 0.0104, 0.5467, 0.7052], ["V", "1a", 0.5072, 0.0501, 0.7047], ["V", "1a", 0.5083, 0.0893, 0.2531], ["V", "1a", 0.9986, 0.6003, 0.2539], ["O", "1a", 0.1561, 0.6228, 0.9245], ["O", "1a", 0.1734, 0.9024, 0.2372], ["O", "1a", 0.1873, 0.293, 0.6344], ["O", "1a", 0.2845, 0.4027, 0.2462], ["O", "1a", 0.3176, 0.7969, 0.6425], ["O", "1a", 0.3663, 0.1409, 0.9265], ["O", "1a", 0.6136, 0.0992, 0.4577], ["O", "1a", 0.69, 0.7854, 0.1264], ["O", "1a", 0.6995, 0.4233, 0.7604], ["O", "1a", 0.7836, 0.3056, 0.1315], ["O", "1a", 0.8102, 0.9237, 0.7653], ["O", "1a", 0.8914, 0.6095, 0.4561]], "relaxed_in": "r²SCAN+U (U = 1.7 eV on Mn and 1 eV on V)", "starting_structure": "a calculated one from the Materials Project"}, "values": {"band_gap_eV": 2.31, "gap_type": null, "least_direct_gap_eV": null, "sizes_of_the_largest_moments_within_atomic_spheres_μB": {"Mn": 3.36, "V": 0.7}}, "ground_state": {"method": "r²SCAN+U", "program": "dft", "energy_above_hull_meV_per_atom": 77, "band_gap_eV": 0.98, "magnetic_order": "ferromagnetic"}, "notes_on_the_results": {"notes": ["The remaining notes are on the crystal's structure and ground state.", "Learned potentials relaxed some other structures of this formula and put them higher, and DFT didn't calculate them, so one may still be lower."]}, "run_times": {"this_property": ["HSE06 single point with band energies (18 atoms, 40 k-points, bands at 7 k-points, spin-polarised): 2.6 min on 16 vCPUs (Intel Xeon)."]}}